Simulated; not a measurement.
{"formula": "Cu2GaAl2", "space_group": "Pmmn", "property": "relaxed structure and formation energy", "method": {"name": "r²SCAN", "program": "dft", "known_error": "On alloys and other crystals with few anions or none in our tests, it missed measured formation enthalpies by 0.05 eV per atom and volumes by 1.5% on average. Its competing phases and elements may have used any of our builds. Put on one zero, their energies agreed within 0.13 meV per atom in nine of ten, but about one magnetic run in fifty ended in another state."}, "notes": ["A learned potential took the relaxation's first steps, and DFT finished it. No distortion of lower symmetry was looked for, except any that an order of spins or orbitals brings, so the crystal may be unstable against one.", "The hull is built from a list of measured and predicted phases of these elements, in the same method. Most of those were relaxed by a learned potential and then loosely by DFT, which in a few left the potential's cell as it was.", "In our tests the cohesive energies of 22 transition metals missed by 0.4 eV per atom on average, and a compound carries its elements' errors in proportion.", "The states at the Fermi level are averaged over about 0.1 eV.", "A label such as Cu1 counts that element's sites, in the structure's order.", "The formation energy is relative to fcc Cu, α-Ga and fcc Al.", "Our list of phases has no other structure of this formula, so none was compared."], "values": {"formation_energy_eV_per_atom": -0.162, "energy_above_hull_meV_per_atom": 33, "cohesive_energy_eV_per_atom": 3.72, "band_gap_eV": 0.0, "states_at_fermi_level_per_eV_per_atom": 0.17, "unenhanced_sommerfeld_coefficient_mJ_per_K2_per_mol_of_atoms": 0.41, "density_g_per_cm3": 5.71, "volume_Å3_per_atom": 14.58, "magnetic_order": "none", "dimensions_of_bonding": 3, "is_polar": false, "nearest_neighbours_Å": {"Cu–Al": 2.47, "Cu–Ga": 2.47}, "neighbours": {"Cu1": "4 Ga (2 at 2.54 and 2 at 2.59 Å), 4 Al (2 at 2.55 and 2 at 2.58 Å) and 5 Cu (1 at 2.86 and 4 at 2.92 Å)", "Cu2": "2 Ga at 2.47 Å, 6 Al (2 at 2.47, 2 at 2.49 and 2 at 2.50 Å) and 1 Cu at 2.86 Å", "Ga": "6 Cu (2 at 2.47, 2 at 2.54 and 2 at 2.59 Å) and 5 Al (1 at 2.76 and 4 at 2.91 Å)", "Al1": "6 Cu (2 at 2.47, 2 at 2.55 and 2 at 2.58 Å), 1 Al at 2.77 Å and 4 Ga at 2.91 Å", "Al2": "4 Cu (2 at 2.49 and 2 at 2.50 Å), 1 Ga at 2.76 Å and 5 Al (1 at 2.77 and 4 at 2.91 Å)"}, "lowest_mixture_of_other_formulas": [{"formula": "CuGaAl", "space_group": "F-43m", "share_of_atoms": 0.6, "formation_energy_eV_per_atom": -0.168, "structure_is_from": "Alexandria"}, {"formula": "CuAl", "space_group": "C2/m", "share_of_atoms": 0.4, "formation_energy_eV_per_atom": -0.238, "structure_is_from": "the Materials Project"}], "energy_above_that_mixture_meV_per_atom": 33}, "structure": {"origin_choice": 2, "cell": {"a": 4.113, "b": 4.131, "c": 8.579}, "sites": [["Cu", "2a", 0.25, 0.25, 0.0037], ["Cu", "2a", 0.25, 0.25, 0.3366], ["Ga", "2b", 0.25, 0.75, 0.8222], ["Al", "2b", 0.25, 0.75, 0.1777], ["Al", "2b", 0.25, 0.75, 0.5004]], "relaxed_in": "r²SCAN", "before_relaxation": {"source": "a calculated one from the Alexandria database", "space_group": "Pmmn", "origin_choice": 2, "cell": {"a": 4.204, "b": 4.21, "c": 8.55}, "sites": [["Cu", "2a", 0.25, 0.25, 0.0024], ["Cu", "2a", 0.25, 0.25, 0.3384], ["Ga", "2b", 0.25, 0.75, 0.8224], ["Al", "2b", 0.25, 0.75, 0.1775], ["Al", "2b", 0.25, 0.75, 0.4998]]}}, "notes_on_the_results": {"notes": ["No lower state came from starting with parallel spins."]}, "run_times": {"relaxation_and_ground_state": ["The learned potential PET-MAD, first guess at the structure, which DFT may not use (10 atoms): 12 s on 4 vCPUs (AMD EPYC).", "r²SCAN single point, 5 runs (10 atoms): from 8 s (216 k-points, light settings) to 19 s (600 k-points) on 4 vCPUs (AMD EPYC), summing to 64 s.", "r²SCAN relaxation (10 atoms, 294 k-points, 5 steps): 9 s on 16 vCPUs (AMD EPYC).", "r²SCAN single point with band energies (10 atoms, 294 k-points, bands at 282 k-points): 10 s on 16 vCPUs (AMD EPYC).", "Together these used 10 vCPU-minutes."]}}